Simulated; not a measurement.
{"formula": "Y2PtS", "space_group": "Cmcm", "property": "relaxed structure and formation energy", "method": {"name": "r²SCAN", "program": "our DFT code", "known_error": "On compounds other than oxides and halides in our tests, it missed measured formation enthalpies by 0.06 eV per atom and volumes by 1.6% on average. Its competing phases and elements may have used any of our builds. Put on one zero, their energies agreed within 0.13 meV per atom in nine of ten, but about one magnetic run in fifty ended in another state."}, "notes": ["A learned potential took the relaxation's first steps, and DFT finished it. No distortion of lower symmetry was looked for, except any that an order of spins or orbitals brings, so the crystal may be unstable against one.", "The values with spin–orbit coupling rest on a further run, with no atom moved. All the others leave it out. In our tests on six compounds, our DFT code and VASP differed by 0.01 eV per atom on average in the coupling's effect on the formation energy.", "The hull is built from a list of measured and predicted phases of these elements, in the same method. Most of those were relaxed by a learned potential and then loosely by DFT, which in a few left the potential's cell as it was.", "In our tests the cohesive energies of 22 transition metals missed by 0.4 eV per atom on average, and a compound carries its elements' errors in proportion.", "The states at the Fermi level are averaged over about 0.1 eV.", "A label such as Y1 counts that element's sites, in the structure's order.", "The formation energy is relative to hcp Y (ferromagnetic in r²SCAN, unlike the real metal; the moments lower that metal by about 40 meV per Y atom), fcc Pt and orthorhombic S₈.", "Our list of phases has no other structure of this formula, so none was compared."], "values": {"formation_energy_eV_per_atom": -1.803, "energy_above_hull_meV_per_atom": 4, "cohesive_energy_eV_per_atom": 6.02, "band_gap_eV": 0.0, "states_at_fermi_level_per_eV_per_atom": 0.45, "unenhanced_sommerfeld_coefficient_mJ_per_K2_per_mol_of_atoms": 1.07, "density_g_per_cm3": 7.64, "volume_Å3_per_atom": 21.99, "magnetic_order": "none", "formation_energy_with_spin_orbit_eV_per_atom": -1.793, "band_gap_with_spin_orbit_eV": 0.0, "states_at_fermi_level_with_spin_orbit_per_eV_per_atom": 0.43, "dimensions_of_bonding": 3, "is_polar": false, "nearest_neighbours_Å": {"Y–S": 2.78, "Y–Pt": 2.83}, "neighbours": {"Y1": "1 S at 2.83 Å, 6 Pt (4 at 2.83 and 2 at 3.23 Å) and 2 Y at 3.63 Å", "Y2": "5 S (1 at 2.78 and 4 at 2.81 Å) and 1 Pt at 3.01 Å", "Pt": "7 Y (4 at 2.83, 1 at 3.01 and 2 at 3.23 Å) and 2 Pt at 3.00 Å", "S": "6 Y (1 at 2.78, 4 at 2.81 and 1 at 2.83 Å) [SY₆ octahedron, angles 85 to 95°]"}, "lowest_mixture_of_other_formulas": [{"formula": "YPt", "space_group": "Pnma", "share_of_atoms": 0.5, "formation_energy_eV_per_atom": -1.351, "structure_is_from": "the Materials Project"}, {"formula": "YS", "space_group": "Fm-3m", "share_of_atoms": 0.5, "formation_energy_eV_per_atom": -2.264, "structure_is_from": "the Materials Project"}], "energy_above_that_mixture_meV_per_atom": 4}, "structure": {"cell": {"a": 3.834, "b": 22.429, "c": 4.091}, "sites": [["Y", "4c", 0, 0.0669, 0.25], ["Y", "4c", 0, 0.317, 0.25], ["Pt", "4c", 0, 0.4511, 0.25], ["S", "4c", 0, 0.1929, 0.25]], "relaxed_in": "r²SCAN", "before_relaxation": {"source": "a calculated one from the Alexandria database", "space_group": "Cmcm", "cell": {"a": 3.848, "b": 22.385, "c": 4.13}, "sites": [["Y", "4c", 0, 0.067, 0.25], ["Y", "4c", 0, 0.3167, 0.25], ["Pt", "4c", 0, 0.4518, 0.25], ["S", "4c", 0, 0.1927, 0.25]]}}, "notes_on_the_results": {"notes": ["Through its 1 S, Y1 shares corners with 5 Y (Y–S–Y 85 to 180°). Through its 5 S, Y2 shares edges with 8 Y, and corners with 9 Y (Y–S–Y 85 to 180°). That count leaves out Pt.", "The relaxed crystal is itself among the listed phases, one from Alexandria.", "No lower state came from starting with parallel spins. The first, coarse run had moments, which died in the relaxation."]}, "run_times": {"relaxation_and_ground_state": ["The learned potential PET-MAD, first guess at the structure, which DFT may not use (8 atoms): 11 s on 4 vCPUs (AMD EPYC).", "Our DFT code, r²SCAN single point, 5 runs (8 atoms): from 10 s (243 k-points, spin-polarised, light settings) to 29 s (243 k-points, light settings) on 4 vCPUs, summing to 93 s.", "Our DFT code, r²SCAN relaxation, 3 runs (8 atoms): from 27 s (540 k-points, 4 steps) to 77 s (240 k-points, spin-polarised, 6 steps) on 4 vCPUs (Intel Xeon), summing to 2.5 min.", "Our DFT code, r²SCAN single point with band energies (8 atoms, 240 k-points, bands at 239 k-points): 13 s on 4 vCPUs (AMD EPYC 9R45).", "Our DFT code, r²SCAN single point with density of states (8 atoms, 100 k-points, 800-point k-mesh for the density of states): 10 s on 4 vCPUs (Intel Xeon 6975P-C).", "Our DFT code, r²SCAN+SOC single point with density of states (8 atoms, 100 k-points, 800-point k-mesh for the density of states): 19 s on 16 vCPUs (AMD EPYC).", "Together these used 23 vCPU-minutes."]}}